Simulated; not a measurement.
{"formula": "Ag5Au2Zn", "space_group": "Pbam", "property": "optical response and colour of a metal", "method": {"name": "r²SCAN", "program": "dft", "known_error": "In our tests on 21 metals, its reflectance near 633 nm missed the measured one by 4 percentage points in the median, but by 19 to 28 in copper, TiN and AuAl₂, and in an earlier test by 38 in VN."}, "notes": ["The spectrum is that of independent particles, without local fields or spin–orbit coupling. The free electrons' damping isn't calculated, but taken as 0.1 eV. The transitions between bands are smeared by 0.1 eV, and their lifetimes, which would smooth peaks and dips, are left out.", "A reflectance is a flat surface's at normal incidence, and the colour is that of its mirror reflection in daylight. They and ε are means over polarisations. The film is free-standing and has that mean ε, and the sunlight is AM1.5G. The sphere is far smaller than the wavelength, and a value for a range is a mean over photon energy.", "r²SCAN puts the filled d bands of Ag and Au too high, so any transitions from them begin too low, in a true metal by some tenths of an eV.", "The lowest plasmon is taken as the first energy at which ε₁ rises through zero with an ε₂ under 2, or under 5 if that zero is sharp."], "values": {"unscreened_plasma_energy_of_free_electrons_eV": 7.72, "least_unscreened_plasma_energy_over_polarisations_eV": 7.4, "polarisation_of_plasmon_and_onset": "along c", "lowest_plasmon_eV": null, "interband_onset_eV": null, "reflectance_percent": {"450 nm": 77, "550 nm": 80, "633 nm": 92, "650 nm": 93}, "permittivity_at_633_nm": {"ε1": -17, "ε2": 3.1}, "interband_ε2": {"0.5 eV": 65, "0.75 eV": 33, "1 eV": 13, "1.25 eV": 6.7, "1.5 eV": 4.3, "2 eV": 2.3, "3 eV": 2.5, "5 eV": 4.3}, "plasmonic_quality_−ε1/ε2_at_633_nm": 5.5, "colour_CIELAB": {"L*": 93, "a*": 4, "b*": 5, "C*": 7}, "sunlight_absorbed_by_an_opaque_piece_percent": 13, "daylight_through_a_10_nm_film_percent": 48, "width_of_hyperbolic_range_eV": 0.0, "absorption_of_a_small_sphere_in_water_um2_per_um3": {"400 to 700 nm": 37, "700 to 1350 nm": 0.79}, "mean_interband_ε2_from_800_to_2500_nm": 20}, "structure": {"cell": {"a": 5.779, "b": 11.534, "c": 4.058}, "sites": [["Ag", "2a", 0, 0, 0], ["Ag", "4g", 0.0207, 0.2531, 0], ["Ag", "4h", 0.2321, 0.8722, 0.5], ["Au", "4h", 0.2272, 0.618, 0.5], ["Zn", "2c", 0, 0.5, 0]], "relaxed_in": "r²SCAN", "starting_structure": "a calculated one from the Alexandria database"}, "ground_state": {"method": "r²SCAN", "program": "dft", "energy_above_hull_meV_per_atom": 17, "magnetic_order": "none"}, "notes_on_the_results": {"notes": ["The free electrons' plasma energy is 7.72 eV (7.4 along a, 7.5 along b and 8.3 along c). The plasmon is given for light polarised along c, where the crystal conducts best. That polarisation's ε₁ first rises through zero at 6.86 eV, but with an ε₂ of 2.6 that is too damped to count as a plasmon. With such a loss a zero counts only if its width is under a fifth of its energy, and this one's width is more than that energy. That polarisation has no plasmon up to 23 eV.", "Up to 8 eV, the mean ε₂ of the transitions between bands has local peaks of 4.7 at 2.3 eV and 5.2 at 4.0 eV. For light polarised along c, the ε₂ of the transitions between bands is already over 1 at 0.3 eV, the lowest energy that is looked at, so no onset is given.", "At 633 nm, depending on the polarisation, it reflects 92% along a, 91% along b and 94% along c, a contrast of 4 points by the unrounded values.", "Between 0.5 and 5 eV, a small sphere of it in water absorbs with its most prominent peak at 2.97 eV, where its cross-section for each volume is 119 μm² per μm³ and ε is −4.0 + 2.4i for the polarisation that absorbs most. The sphere's plasmon needs ε₁ near −3.5 and a small ε₂.", "From 6.66 eV to 6.86 eV, ε₁ is negative for one polarisation and positive for another. But to count as hyperbolic it has to be larger in size than ε₂ in both, and no such range is 0.05 eV wide. Within that stretch it comes nearest at 6.77 eV, where ε is 0.07 + 2.7i along a, −0.05 + 2.7i along b and −0.07 + 2.7i along c."]}, "run_times": {"this_property": ["r²SCAN single point with independent-particle optics (16 atoms, 216 k-points, 229 bands, k·p interpolation between the k-points): 8.3 min on 4 vCPUs (Intel Xeon)."]}}